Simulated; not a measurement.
{"material": "amorphous Ta₂O₅", "defect": "Yb in place of Ta", "method": "These results are calculated by density functional theory, in the hybrid HSE06 unless a key names another functional. The film is modelled by 6 periodic cells, with no surface, which were chosen from 8 for a low energy and a wide gap. First the learned potential PET-MAD-S 1.6 quenched them from the melt at about 70 K/ps, with springs to keep hot anions from pairing. r²SCAN then aged each by keeping whichever of over 100 local disturbances lowered it, and r²SCAN+rVV10 relaxed it to zero stress. Plain r²SCAN then relaxed its atoms once more. Each site is a random Ta atom of a cell. The film only relaxes about the defect, and isn't melted or annealed with it, so an impurity that was there during growth may be bonded otherwise. Our plane-wave PAW DFT code relaxed each charge at fixed volume and spin, first in r²SCAN (500 eV) from distorted starts and from the neighbouring charges' structures, and then in HSE06 (450 eV) from the best of those, at Γ. Spin–orbit coupling and zero-point motion are left out. Charged cells have Kumagai and Oba's correction, and vertical levels that of Gake et al., both in our own code, with the film's dielectric constants from perturbation theory in r²SCAN, at Γ in one to three of its cells.", "known_error": "In our tests, mostly on vacancies, H and main-group guests in oxides and nitrides, a site's thermodynamic level in HSE06 moved by 0.05 eV in VASP at the same structures (root mean square), by 0.2 in a cell four times as large, and by 0.2 with 60% more starts, which moved a mean of six sites by 0.1. Most hardly moved, and a few by 1 eV or more. Those starts moved HSE06's vertical levels by 0.4 eV, and formation energies in both HSE06 and r²SCAN by 0.2, apart from two sites in Si₃N₄. Where we compared them, HSE06's gaps of such cells lay from about 1.5 eV under measured ones (SiO₂ and AlN) to about 1 over (Nb₂O₅), so whether a level near an edge is in a real film's gap isn't settled.", "check_against_measurements": "In HSE06, eleven vertical levels in amorphous oxides were 0.9 eV from measured absorption, photoemission and detrapping energies (root mean square), which misses our bar of 0.6, though an absorption also has the attraction that these leave out. The error in a change was 1.2 eV, against 2.1 for predicting none. HSE06's thermodynamic levels in two silicate glasses failed against redox potentials in melts: under 80% of pairs were in order, and changes were worse than predicting none. A melt compensates each charge and these cells don't, and the errors follow the defect's charge, by about 1 eV for each unit.", "warnings": ["Where a relaxed state has an unpaired hole on the film's anions, its spin was only tried parallel to the 4f shell's."], "definitions": "A level is the Fermi level at which two relaxed charges are equal in energy, whatever barrier lies between them. A vertical level keeps the atoms of its first charge, and has no attraction between electron and hole. Each method's edges are its own highest filled and lowest empty levels of the same cell with nothing added. They can be tail states, and they and the film's own traps can lie on the miscoordinated atoms that a fast quench leaves. U is the level at which a charge gains an electron less that at which it loses one. It is given only at sites where every carrier is on or beside the defect, and the spin on the Yb changes in both steps with no bond between anions made or broken, so its mean needn't be the difference of the mean levels. A carrier counts as spread if under about half of it lies in a sphere of 15 atoms' volume. So small a cell can't hold a shallow, hydrogen-like state. A state with no unpaired electron is spin-restricted. Each method has its own state of each charge, which is the lowest that it found, except that one with a spread carrier has to be 0.7 eV lower to count, and one with a carrier trapped elsewhere 0.5 eV. Charges that weren't tried can be lower, as the film itself can trap further carriers. A bond is any contact within 0.45 Å of the covalent radii's sum that no third atom bridges at over 80°. Formation energies have the Fermi level at the method's own valence edge, and exchange atoms with fcc Yb and bcc Ta. They leave out what the glass itself gained, where undoing the defect shows a gain. If the Yb held all the change, its formal valence would be the charge plus 5. An atom's spin or share is that in its Voronoi cell.", "charges_tried": ["0", "−1", "−2", "−3"], "site": "2 of 6", "place_angstrom": [8.83, 1.56, -0.27], "bonds_of_the_Ta_that_was_there_in_r2scan": "O at 1.83, O at 1.91, O at 1.94, O at 2.04, O at 2.15, O at 2.26 Å", "the_host_cells_atoms_by_number_of_bonds_in_r2scan": {"O": {"2": 39, "3": 36}, "Ta": {"5": 3, "6": 19, "7": 7, "8": 1}}, "structure_before_relaxing_made_from_the_r2scan_host": {"lattice_angstrom": [[10.972, 0.326, 0.178], [0.326, 10.692, 0.306], [0.178, 0.302, 11.403]], "positions_angstrom": {"O1": [9.12, 1.11, 5.41], "O2": [6.64, 9.66, 9.04], "O3": [6.94, 6.23, 7.43], "O4": [2.41, 11.3, 6.2], "O5": [-0.69, 6.85, 5.86], "O6": [0.71, 10.57, 8.87], "O7": [4.7, 2.61, 10.35], "O8": [5.0, 7.22, 8.99], "O9": [5.05, 10.96, 4.93], "O10": [4.13, 5.21, 5.41], "O11": [1.78, 2.2, 9.85], "O12": [7.24, 2.14, 0.61], "O13": [6.12, 8.64, 3.87], "O14": [2.3, 6.56, 7.61], "O15": [3.1, 6.68, 10.69], "O16": [1.21, -0.17, 0.06], "O17": [9.2, 5.9, 4.28], "O18": [11.85, 8.94, 10.78], "O19": [10.72, 2.73, 11.84], "O20": [6.11, 3.66, 3.48], "O21": [3.36, 7.73, 4.37], "O22": [10.75, 1.38, 3.61], "O23": [0.74, 7.41, 3.54], "O24": [1.09, 4.45, 0.43], "O25": [10.9, 8.22, 8.24], "O26": [6.83, 5.93, 4.72], "O27": [7.34, 10.65, 6.46], "O28": [9.76, 2.86, 9.66], "O29": [2.49, 4.42, 9.53], "O30": [5.36, 8.13, 11.57], "O31": [5.08, 6.54, 2.51], "O32": [4.83, 9.87, 7.11], "O33": [9.37, 0.71, 1.64], "O34": [8.5, 4.32, 6.14], "O35": [7.92, 8.31, 6.05], "O36": [9.06, 9.84, 4.25], "O37": [0.17, 4.16, 8.31], "O38": [1.68, 2.04, 1.8], "O39": [10.62, 2.53, 6.91], "O40": [9.73, 5.13, 11.0], "O41": [7.64, 4.14, 8.94], "O42": [5.32, 7.67, 6.09], "O43": [-1.21, 10.54, 10.7], "O44": [2.3, 7.06, 1.43], "O45": [9.37, 5.84, 7.84], "O46": [1.03, 5.11, 5.94], "O47": [9.27, 8.24, 10.52], "O48": [0.05, 4.51, 2.79], "O49": [8.17, 2.11, 7.61], "O50": [3.13, 0.96, 8.37], "O51": [4.05, 9.06, 2.14], "O52": [7.53, 6.54, 10.31], "O53": [1.52, 9.93, 2.88], "O54": [2.13, 5.14, 3.78], "O55": [3.35, 3.11, 3.4], "O56": [2.87, 3.1, 7.06], "O57": [10.34, 6.9, 1.13], "O58": [4.72, 1.64, 1.7], "O59": [1.23, 2.74, 4.7], "O60": [5.44, 5.37, 10.97], "O61": [3.26, 9.29, 9.56], "O62": [6.61, 10.23, 1.36], "O63": [3.38, 4.55, 1.39], "O64": [5.05, 10.72, 10.9], "O65": [4.38, 2.5, 5.35], "O66": [4.72, 4.62, 8.47], "O67": [7.19, 1.25, 9.94], "O68": [7.52, 7.62, 1.45], "O69": [7.94, 5.13, 1.75], "O70": [11.21, 10.17, 6.13], "O71": [0.66, 6.06, 9.71], "O72": [6.82, 1.14, 3.43], "O73": [8.72, 3.01, 3.49], "O74": [9.09, 10.19, 8.16], "O75": [5.35, 1.66, 7.69], "Ta76": [2.46, 8.34, 2.86], "Ta77": [4.45, 6.31, 12.17], "Ta78": [7.82, 4.61, 3.48], "Ta79": [5.12, 9.08, 9.89], "Ta80": [0.24, 5.82, 4.24], "Ta81": [0.33, 6.09, 7.58], "Ta82": [2.77, 3.79, 5.21], "Ta83": [5.98, 8.61, 1.94], "Ta84": [0.95, 6.64, -0.04], "Ta85": [8.39, 6.34, 6.15], "Ta86": [1.78, 3.88, 2.24], "Ta87": [0.42, 0.71, 1.55], "Ta88": [5.6, 1.16, 0.05], "Ta89": [11.29, 4.23, 10.46], "Ta90": [9.37, 9.85, 6.15], "Ta91": [8.78, 6.74, 11.74], "Ta92": [8.68, 1.03, 3.46], "Ta93": [0.26, 1.14, 5.36], "Ta94": [10.26, 9.46, 9.58], "Ta95": [5.11, 2.06, 3.51], "Ta96": [3.45, 2.87, 8.94], "Ta97": [7.32, 11.47, 8.37], "Ta98": [3.45, 6.04, 8.92], "Ta99": [6.5, 5.53, 9.11], "Ta100": [6.09, 9.38, 5.7], "Ta101": [3.84, 0.93, 6.44], "Ta102": [4.97, 6.63, 4.59], "Ta103": [2.15, 10.82, 9.91], "Ta104": [9.28, 3.69, 7.79], "Yb105": [8.83, 1.56, -0.27]}}, "gap_in_hse06_ev": 4.84, "gap_in_r2scan_ev": 3.73, "levels": [{"charges": "0/−1", "above_valence_edge_in_hse06_ev": 1.61, "below_conduction_edge_in_hse06_ev": 3.23, "above_valence_edge_in_r2scan_ev": 0.67, "notes_on_hse06": ["Here the spin changes on the atoms beside the Yb, and hardly on the Yb itself."]}, {"charges": "−1/−2", "above_valence_edge_in_hse06_ev": 1.2, "below_conduction_edge_in_hse06_ev": 3.65, "above_valence_edge_in_r2scan_ev": 0.48, "notes_on_hse06": ["Here the spin changes on the atoms beside the Yb, and hardly on the Yb itself."]}, {"charges": "−2/−3", "above_valence_edge_in_hse06_ev": 5.02, "below_conduction_edge_in_hse06_ev": -0.18, "above_valence_edge_in_r2scan_ev": 3.38, "notes_on_hse06": ["Here it lies above the conduction edge, so charge −3 is at best metastable."]}, {"charges": "0/−2", "above_valence_edge_in_hse06_ev": 1.4, "below_conduction_edge_in_hse06_ev": 3.44, "above_valence_edge_in_r2scan_ev": 0.57}], "vertical_levels": [{"from_charge": "0", "to_charge": "−1", "above_valence_edge_in_hse06_ev": 5.41, "below_conduction_edge_in_hse06_ev": -0.56, "notes_on_hse06": ["Here it lies within the conduction band."]}, {"from_charge": "−1", "to_charge": "−2", "above_valence_edge_in_hse06_ev": 3.01, "below_conduction_edge_in_hse06_ev": 1.83}, {"from_charge": "−2", "to_charge": "−3", "above_valence_edge_in_hse06_ev": 5.87, "below_conduction_edge_in_hse06_ev": -1.02, "notes_on_hse06": ["Here it lies within the conduction band."]}, {"from_charge": "−3", "to_charge": "−2", "above_valence_edge_in_hse06_ev": 4.04, "below_conduction_edge_in_hse06_ev": 0.8}], "states_in_hse06": [{"charge": "0", "unpaired_electrons": 1, "carriers": "on or beside the defect", "lowest_of_the_charges_tried_at_fermi_levels": "below 1.40 eV", "formation_energy_in_r2scan_ev": 3.52, "bonds_of_the_added_Yb": "O at 2.12, O at 2.12, O at 2.22, O at 2.24, O at 2.35, O at 2.35, O at 2.75, O at 2.94 Å", "new_bonds_between_anions": ["O43–O67 at 1.44 Å"], "atoms_with_most_spin": [{"atom": "Yb105", "spin": 0.98}], "other_minima": [{"uncorrected_energy_over_this_in_hse06_ev": 0.27, "unpaired_electrons": 1}, {"uncorrected_energy_over_this_in_hse06_ev": 0.36, "unpaired_electrons": 3}, {"uncorrected_energy_over_this_in_hse06_ev": 0.69, "unpaired_electrons": 3, "carriers": "some trapped elsewhere in the film"}, {"uncorrected_energy_over_this_in_hse06_ev": 0.69, "unpaired_electrons": 1, "carriers": "some trapped elsewhere in the film"}], "unpaired_electrons_tried_in_either_method": [1, 3], "starts": {"HSE06": 5, "r²SCAN": 20}, "largest_force_ev_per_angstrom": 0.036, "relaxed_positions_of_atoms_that_moved_over_0.15_angstrom": {"O6": [0.57, 10.6, 9.06], "O12": [6.73, 2.29, 0.58], "O18": [11.72, 8.94, 10.86], "O19": [10.94, 2.83, 11.84], "O28": [10.04, 2.96, 9.52], "O37": [0.32, 4.24, 8.22], "O41": [7.69, 4.07, 9.07], "O43": [-1.84, 10.7, 10.44], "O58": [4.45, 1.45, 1.89], "O67": [7.54, 0.9, 9.94], "Ta88": [5.36, 1.13, 0.31], "Ta97": [7.37, 11.4, 8.24], "Yb105": [8.68, 2.09, -0.21]}}, {"charge": "−1", "unpaired_electrons": 2, "carriers": "on or beside the defect", "formation_energy_in_r2scan_ev": 4.18, "correction_included_in_hse06_ev": 0.0, "bonds_of_the_added_Yb": "O at 2.12, O at 2.13, O at 2.23, O at 2.27, O at 2.35, O at 2.36, O at 2.97 Å", "atoms_with_most_spin": [{"atom": "Yb105", "spin": 0.98}, {"atom": "O43", "spin": 0.88, "from_the_added_atom_angstrom": 2.2, "bonds": "Ta at 2.02, Yb at 2.23 Å"}], "other_minima": [{"uncorrected_energy_over_this_in_hse06_ev": 0.13, "unpaired_electrons": 2}], "unpaired_electrons_tried_in_either_method": [2], "starts": {"HSE06": 4, "r²SCAN": 13}, "largest_force_ev_per_angstrom": 0.024, "relaxed_positions_of_atoms_that_moved_over_0.15_angstrom": {"O12": [6.77, 2.34, 0.72], "O19": [10.88, 2.82, 11.84], "O28": [10.01, 2.96, 9.55], "O37": [0.3, 4.21, 8.22], "O43": [-1.1, 10.65, 10.61], "O47": [9.23, 8.36, 10.63], "O58": [4.5, 1.43, 1.83], "O64": [4.8, 10.69, 10.91], "O67": [7.01, 1.2, 10.02], "Ta88": [5.46, 1.19, 0.16], "Yb105": [8.61, 1.97, -0.26]}}, {"charge": "−2", "unpaired_electrons": 1, "carriers": "on or beside the defect", "lowest_of_the_charges_tried_at_fermi_levels": "above 1.40 eV", "formation_energy_in_r2scan_ev": 4.66, "correction_included_in_hse06_ev": 0.15, "bonds_of_the_added_Yb": "O at 2.10, O at 2.14, O at 2.14, O at 2.29, O at 2.33, O at 2.37 Å", "atoms_with_most_spin": [{"atom": "Yb105", "spin": 0.99}], "unpaired_electrons_tried_in_either_method": [1], "starts": {"HSE06": 2, "r²SCAN": 11}, "largest_force_ev_per_angstrom": 0.023, "relaxed_positions_of_atoms_that_moved_over_0.15_angstrom": {"O12": [6.8, 2.3, 0.69], "O19": [10.87, 2.81, 11.84], "O28": [9.98, 2.97, 9.56], "O58": [4.51, 1.46, 1.82], "O64": [4.79, 10.68, 10.9], "O67": [6.94, 1.21, 9.98], "Ta88": [5.46, 1.19, 0.14], "Yb105": [8.64, 1.79, -0.28]}}, {"charge": "−3", "unpaired_electrons": 0, "carriers": "on or beside the defect", "formation_energy_in_r2scan_ev": 8.04, "correction_included_in_hse06_ev": 0.47, "bonds_of_the_added_Yb": "O at 2.24, O at 2.24, O at 2.24, O at 2.40, O at 2.41, O at 2.49 Å", "unpaired_electrons_tried_in_either_method": [0], "starts": {"HSE06": 1, "r²SCAN": 9}, "largest_force_ev_per_angstrom": 0.038, "relaxed_positions_of_atoms_that_moved_over_0.15_angstrom": {"O7": [4.52, 2.59, 10.37], "O12": [6.58, 2.39, 0.76], "O19": [10.96, 2.85, 11.87], "O28": [10.02, 3.0, 9.56], "O37": [0.29, 4.28, 8.23], "O38": [1.71, 2.02, 1.97], "O43": [-1.34, 10.54, 10.62], "O49": [8.23, 2.11, 7.79], "O58": [4.42, 1.35, 1.88], "O61": [3.19, 9.19, 9.35], "O62": [6.49, 10.2, 1.25], "O64": [4.59, 10.66, 10.89], "O67": [6.81, 1.22, 9.99], "Ta88": [5.39, 1.2, 0.16], "Ta94": [10.25, 9.59, 9.73], "Yb105": [8.56, 1.91, -0.19]}}]}